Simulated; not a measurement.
{"formula": "MgCd4S5", "space_group": "I-4", "property": "point defect", "of": {"defect": "Mg vacancy"}, "method": {"name": "r²SCAN+rVV10 supercell at one k-point, searched from several starting structures in PBEsol, corrected for its size, and set against HSE06's band edges", "program": "VASP 6.6.1, with our DFT code for the band edges and the permittivity, and pydefect 0.10.1 for the correction", "known_error": "This sort of defect wasn't checked systematically, but donors' levels deeper than 0.1 eV were 0.4 eV from measured ones on average, and anion vacancies' 0.6 eV, and localised holes were up to 0.8 eV too deep; formation energies were 0.5 eV off for Schottky and Frenkel pairs, nearly all in halides, and a like calculation of neutral oxygen vacancies was 0.8 eV off."}, "notes": ["Charges from +4 to −2 were calculated, in a supercell of 50 atoms whose images lie 10.9 Å apart. There, at one mean-value k-point, away from Γ, VASP relaxed 42 defect structures with PBEsol, and then, with r²SCAN+rVV10, the best at each charge that the defect held. A relaxation stops, often at its first step in the second functional, once it is predicted to gain under 4 meV more in the first or 8 meV in the second, and that gain is counted. One that runs out of steps may have up to 50 meV left. The size correction (after Kumagai and Oba) uses a static permittivity of 8.2.", "The remaining notes are on the crystal's structure and ground state.", "The gap in r²SCAN+rVV10 is typically 20 to 30% too narrow, by our tests."], "caution": "Some of these results are doubtful; see the notes after them.", "values": {"host_band_gap_eV": 2.58, "stable_charges": null, "transition_levels": [{"charges": "+4/+3", "above_valence_band_eV": null, "below_conduction_band_eV": null}, {"charges": "+3/+2", "above_valence_band_eV": null, "below_conduction_band_eV": null}, {"charges": "+2/0", "above_valence_band_eV": 0.73, "below_conduction_band_eV": 1.86}, {"charges": "0/-1", "above_valence_band_eV": null, "below_conduction_band_eV": null}, {"charges": "-1/-2", "above_valence_band_eV": 1.4, "below_conduction_band_eV": 1.19, "kind": "hole localised at the defect"}], "formation_energy_with_fermi_level_at_valence_band_top_eV": {"+4": 1.13, "+3": null, "+2": 1.18, "0": 2.63, "-1": 3.5, "-2": 4.9}, "formation_energy_with_fermi_level_in_mid_gap_eV": 2.21, "growth_for_these_energies": {"favours_the_defect": "most", "chemical_potentials_from_elements_at_0_K_eV": {"Mg": -3.38}, "in_equilibrium_with": ["the phases into which the crystal would decompose, in its place", "solid MgS from the Materials Project", "solid MgS₂ (structure by analogy)"]}, "opposite_growth": {"chemical_potentials_from_elements_at_0_K_eV": {"Mg": -1.83}, "in_equilibrium_with": ["the phases into which the crystal would decompose, in its place", "elemental Cd", "solid CdS from the Materials Project", "solid MgS from the Materials Project"], "adds_to_formation_energy_eV": 1.56}, "unpaired_electrons": {"+4": 0, "+2": 0, "0": 0, "-1": 1, "-2": 0}, "capture_of_a_carrier": {"charge_before": -1, "captures": "electron", "zero_phonon_line_eV": 1.19, "relaxation_energy_eV": 0.52, "mean_phonon_energy_meV": 18, "huang_rhys_factor": 29.2, "classical_barrier_to_nonradiative_capture_eV": 0.21, "emission_peak_if_radiative_eV": 0.66, "emission_width_at_300_K_eV": 0.39}}, "structure": {"cell": {"a": 9.181, "c": 5.81}, "sites": [["Mg", "2a", 0, 0, 0], ["Cd", "8g", 0.1005, 0.2981, 0.5008], ["S", "2c", 0, 0.5, 0.25], ["S", "8g", 0.0966, 0.8053, 0.7585]], "relaxed_in": "r²SCAN+rVV10", "starting_structure": "a calculated one, made by putting other elements into a structure from the Materials Project or the Crystallography Open Database and relaxing it with the learned potential PET-OMat"}, "ground_state": {"method": "r²SCAN+rVV10", "program": "our DFT code", "energy_above_hull_meV_per_atom": 14, "magnetic_order": "none"}, "notes_on_the_results": {"notes": ["Aligned by the mean electrostatic potential, HSE06's valence-band top lies 0.38 eV below r²SCAN+rVV10's, and its conduction-band bottom 0.23 eV above r²SCAN+rVV10's, whose gap is 1.97 eV with the supercell's settings. Unless it is said below, a deep level stays put while those edges move, so its depth changes by that edge's shift.", "The level (+3/+2) isn't settled: at a charge of +3, no state was found that holds its electron, but with a calculated band mass of 0.2 free-electron masses that would be bound too tightly for a hydrogen-like model. Whatever that state's energy, the charges +4 and +2 cross 0.02 eV above the valence-band top and 2.56 eV below the conduction-band bottom. The charge of +2 may not be stable at all, since the state at a charge of +3 may lie lower. The level (+2/0) takes more than one electron at once, and there the charge +1 lies at most 0.73 eV higher (which is what a free hole adds to the charge of 0), so the size of any negative U isn't known. The level (0/−1) isn't settled, since if the localised hole comes out too deep, it comes out too near the valence band. The crossing (0/−2) doesn't depend on that, and lies 1.13 eV above the valence-band top. At the level (−1/−2) the hole is localised on a single S (one with 3 Cd neighbours). Its energy is taken from the orbital that it empties, in the distorted cell with that orbital filled, since r²SCAN would spread it out, and moves with the valence-band top from r²SCAN to HSE06.", "At a charge of −2, its 4 nearest S (at first 2.44 Å away) move about 0.15 Å inwards. At a charge of 0, one S atom nearby moves 1.0 Å, and then has 1 S at 2.10 Å, while one other S atom moves 0.9 Å. At a charge of +2, one S atom nearby moves 2.2 Å, into the empty site, and then has 2 S at 2.10 Å. At a charge of +4, one S atom nearby moves 2.1 Å, into the empty site, and then has 2 S at 1.99 to 2.11 Å, while one other S atom moves 2.0 Å towards the site, and 4 atoms have between them formed 3 S–S bonds of 1.99 to 2.11 Å. At a charge of −1 the defect has the localised hole. 72% of its orbital is on one S. The S's 3 bonds to Cd, of 2.48 Å, lengthen by 0.10 Å. The S moves 0.42 Å relative to those neighbours.", "These energies put the crystal 14 meV per atom above its competing phases of other formulas, which is within the functional's error, so it is taken as level with them, which narrows the chemical potentials' range or fixes them.", "At a charge of −1 the defect can capture an electron from the conduction-band bottom, which frees 1.19 eV. The atoms then move, by 5.5 amu^½ Å in mass-weighted distance, and give 0.52 eV to phonons, so the emission peaks at 0.66 eV. Of that relaxation, 0.12 eV is the correction for the cell's size, mostly for the ions' polarisation beyond it. The motion and its forces are only those within the cell. By the forces that set off that motion, the phonons' mean energy is 18 meV, and so the Huang–Rhys factor is 29. That makes the band 0.23 eV wide at half its height in the cold, and 0.39 eV at 300 K. The two states' parabolas cross 0.21 eV up, which is the classical barrier to capture without light. Any error in HSE06's gap passes into these energies. Stiff modes rule the phonons' mean energy, so the Huang–Rhys factor is a lower bound. In our tests in GaN, this method's emission peaks were 0.15 to 0.9 eV too low.", "At a charge of 0 at least one starting structure didn't settle, or rearranged the whole cell, and is left out. At a charge of 0 or above, the vacancy's holes can bond the anions around it in many ways. So further starting structures brought those anions together, or moved one towards the empty site. The most promising new structures, if any, were also relaxed in r²SCAN+rVV10, and count where it finds them clearly lower. A still lower one isn't ruled out.", "These further numbers aren't settled. A state at a charge of +3 isn't counted, since this method can't put a further, loosely held hole on the same footing as the trapped first one. If it is counted, then by r²SCAN+rVV10's own states, at +4, +3, +2, +1, 0, −1 and −2, without the trapped one, (+4/+3) lies 0.02 eV inside the valence band, and (+3/+2) lies 0.06 eV above the valence-band top.", "There is only a bound on the energy at a charge of +3, so the levels on either side aren't settled.", "These numbers aren't settled, and are only for information. The charges that came out stable are +4, +2, 0, −1 and −2. With the Fermi level at the valence-band top, the formation energy came out at 3.46 eV or less at a charge of +3. A bound isn't a run's energy, but that of the next charge with a weakly bound carrier added. Counted from the valence-band top, the runs put the level (+4/+2) at 0.02 eV and the level (0/−1) at 0.87 eV.", "With the Fermi level less than 0.14 eV below the conduction-band bottom its energy is below zero, so it would form until it had pushed the Fermi level back.", "The size correction reaches 2.5 eV, so the energy at a charge of +4 is less sure. The charge −1 is stable by only 0.26 eV, which is within this method's error, so it may not be stable at all. Only the nearest neighbours are listed, so longer bonds may be left out. HSE06 often makes so wide a gap too narrow, by a few tenths of an eV or, in the widest, by over 2 eV, so levels may lie further from one edge or both than is given, and one just inside the true gap may be missed. The edges' error also passes into the formation energies of charged states, and of those with a shallow or localised carrier."]}, "run_times": {"this_property": ["Our DFT code, r²SCAN single point, 2 runs (10 atoms): 8 s (45 k-points) and 16 s (160 k-points) on 4 vCPUs (AMD EPYC).", "Our DFT code, r²SCAN single point with band energies, 2 runs (10 atoms, 45 k-points): 8 s (bands at 3 k-points) and 15 s (bands at 42 k-points) on 4 vCPUs (AMD EPYC).", "Our DFT code, HSE06 single point (10 atoms, 45 k-points): 36 s on 16 vCPUs (AMD EPYC).", "Our DFT code, r²SCAN single point with band energies (10 atoms, 5×5×5 k-mesh, bands at 4 k-points): 12 s on 4 vCPUs (AMD EPYC).", "Our DFT code, r²SCAN DFPT Γ-point phonons, permittivity and Born charges with their ground state (10 atoms, 81 k-points, further k-points of its own for the field's response): 50 s on 16 vCPUs (AMD EPYC).", "pydefect, finite-size charge corrections, 48 runs: 2 to 4 s each on 4 vCPUs, summing to 1.9 min.", "Its runs, timed or not, include those on the perfect crystal, and any on an element, but not those behind its hull of competing phases."]}}